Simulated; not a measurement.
{"formula": "La3Ag3Au", "space_group": "Imm2", "property": "magnetic ground state among collinear orders", "method": {"name": "r²SCAN", "program": "our DFT code", "known_error": "On metals with no moment on V to Ni or in an f shell in our tests, it told rightly whether a magnet has a net moment or is an antiferromagnet in 4 of 7, gave moments to 7 of 18 that have no magnetic order, and made weak magnets' moments several times too large. Its competing phases and elements may have used any of our builds. Put on one zero, their energies agreed within 0.13 meV per atom in nine of ten, but about one magnetic run in fifty ended in another state."}, "notes": ["The moments are spins alone, and a site's is that within a sphere whose radius is about 0.4 of its atom's shortest bond.", "A label such as La1 counts that element's sites, in the structure's order.", "The values with spin–orbit coupling rest on a further run, with no atom moved and the spins started along c. All the others leave it out."], "caution": "Some of these results are doubtful; see the notes after them.", "structure": {"cell": {"a": 3.893, "b": 4.686, "c": 20.747}, "sites": [["La", "2a", 0, 0, 0], ["La", "2a", 0, 0, 0.3746], ["La", "2b", 0, 0.5, 0.1805], ["Ag", "2a", 0, 0, 0.5425], ["Ag", "2a", 0, 0, 0.8259], ["Ag", "2b", 0, 0.5, 0.7518], ["Au", "2b", 0, 0.5, 0.6199]], "relaxed_in": "r²SCAN", "starting_structure": "a calculated one from the Alexandria database"}, "values": {"magnetic_order": "ferromagnetic", "kind_of_order_is_decided_in_this_method": false, "net_moment_μB_per_formula_unit": 0.52, "magnetisation_T": 0.032, "site_moments_μB": {"La1": 0.1, "La2": 0.12}, "spin_polarisation_at_fermi_level_percent": -16, "with_spin_orbit": {"net_spin_moment_μB_per_formula_unit": 0.53}, "without_it_on_the_same_k_points": {"net_spin_moment_μB_per_formula_unit": 0.54}, "list_of_orders": [{"order": "parallel spins", "energy_meV_per_magnetic_atom": 0}, {"order": "no moments", "energy_meV_per_magnetic_atom": 16.4}]}, "ground_state": {"method": "r²SCAN", "program": "our DFT code", "energy_above_hull_meV_per_atom": 48}, "repeats": [{"of": "relaxation and ground state", "report": ["VASP relaxed La₃Ag₃Au again in r²SCAN, from our DFT code's structure but with its own starting spins, with VASP's own PAW files and energies of the elements. Our DFT code's values are in brackets.", "It has space group Imm2, with a = 3.893 Å (3.893 Å), b = 4.685 Å (4.686 Å), c = 20.747 Å (20.747 Å), and no atom shifted by more than 0.003 Å within the cell.", "Formation energy: −0.417 eV per atom (−0.415).", "Volume: 27.03 Å³ per atom (27.03).", "Gap: 0.00 eV (0.00).", "Net moment: 0.58 μB per formula unit (0.52).", "Largest site moment: 0.13 μB (0.12).", "Magnetism: undecided, since no order with opposed spins was tried. The results here are for parallel spins, which make it ferromagnetic, with a net moment of 0.58 μB per formula unit (μ₀M = 0.036 T). The moments within atomic spheres, whose radii are about 0.4 of each atom's shortest bond and so grow with it, are La1 0.11, La2 0.13 μB. DFT often gives a metal weak moments that the real one lacks, so these may not be real.", "This is the lowest state found from two collinear starts. On the structure relaxed from parallel spins, rougher runs with fewer k-points give the states these energies in meV per magnetic atom: parallel, 0; no moments, +13.8. With each relaxed and with the full k-points, the best other state lies 10.0 meV per magnetic atom higher. The atoms that count as magnetic here are 2/3 of the La."], "run_times": {"this_calculation": ["VASP, r²SCAN single point, 3 runs (7 atoms, light settings): from 6.8 min (128 k-points) to 85 min (128 k-points, spin-polarised) on 4 vCPUs (AMD EPYC), summing to 2.1 h.", "VASP, r²SCAN single point, 2 runs (7 atoms, 240 k-points): 4.0 min and 59 min (spin-polarised) on 16 vCPUs (AMD EPYC).", "The learned potential PET-OMat, finite-difference Hessian to precondition DFT's relaxation, 4 runs (7 atoms): 11 to 14 s each on 4 vCPUs, summing to 51 s.", "VASP, r²SCAN relaxation, 4 runs (7 atoms): from 10 min (128 k-points, 4 steps) to 2.0 h (240 k-points, spin-polarised, 3 steps) on 16 vCPUs, summing to 2.9 h.", "VASP, r²SCAN single point with band energies (7 atoms, 240 k-points, bands at 120 k-points, spin-polarised): 77 min on 16 vCPUs (AMD EPYC).", "Together these used 92 vCPU-hours."]}}], "notes_on_the_results": {"notes": ["By their coarse meshes of k-points, the list's energies can be several meV off.", "The polarisation is averaged over about 0.1 eV, and is negative since it favours the minority spin.", "The magnetic order is undecided, since a rougher run with opposed spins, which are slight within the atomic spheres, ended near or below parallel spins and wasn't followed up. The values are for the lowest of the other states. DFT often gives a metal weak moments that the real one lacks, so this one's may not be real.", "No state is clearly lower than this one, of those found from seven collinear starts. The list's distances and energies, per magnetic atom, are from rougher runs with fewer k-points, on the structure relaxed from parallel spins. With the two compared states relaxed and with the full k-points, the best other state lies 4.9 meV per magnetic atom higher. One rougher run, whose opposed spins are slight within the atomic spheres, ended 1.9 meV per magnetic atom above parallel spins, and isn't counted among the other states. So parallel spins may lead by less or not at all. The atoms that count as magnetic here are 2/3 of the La."]}}